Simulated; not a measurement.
{"formula": "Ta2CSeS", "space_group": "P3m1", "property": "optical response and colour of a metal", "method": {"name": "r²SCAN+rVV10", "program": "dft", "known_error": "In our tests on 21 metals, its reflectance near 633 nm missed the measured one by 4 percentage points in the median, but by 19 to 28 in copper, TiN and AuAl₂, and in an earlier test by 38 in VN."}, "notes": ["The spectrum is that of independent particles, without local fields or spin–orbit coupling. The free electrons' damping isn't calculated, but taken as 0.1 eV. The transitions between bands are smeared by 0.1 eV, and their lifetimes, which would smooth peaks and dips, are left out.", "A reflectance is a flat surface's at normal incidence, and the colour is that of its mirror reflection in daylight. They and ε are means over polarisations. The film is free-standing and has that mean ε, and the sunlight is AM1.5G. The sphere is far smaller than the wavelength, and a value for a range is a mean over photon energy. The dip is the lowest clear local minimum from 390 to 750 nm, and its place is only rough.", "Local fields would change ε most for light polarised perpendicular to its layers.", "The lowest plasmon is taken as the first energy at which ε₁ rises through zero with an ε₂ under 2, or under 5 if that zero is sharp. The strongest peak of energy loss can lie far higher."], "values": {"unscreened_plasma_energy_of_free_electrons_eV": 3.47, "least_unscreened_plasma_energy_over_polarisations_eV": 0.77, "polarisation_of_plasmon_and_onset": "across c", "lowest_plasmon_eV": 7.39, "interband_onset_eV": null, "reflectance_percent": {"450 nm": 32, "550 nm": 31, "633 nm": 38, "650 nm": 40}, "permittivity_at_633_nm": {"ε1": 5.5, "ε2": 4.9}, "dip_in_reflectance": {"wavelength_nm": 520, "reflectance_percent": 31}, "interband_ε2": {"0.5 eV": 41, "0.75 eV": 46, "1 eV": 20, "1.25 eV": 9.2, "1.5 eV": 5.9, "2 eV": 4.8, "3 eV": 10, "5 eV": 9.4}, "colour_CIELAB": {"L*": 64, "a*": 5, "b*": 0, "C*": 5}, "sunlight_absorbed_by_an_opaque_piece_percent": 51, "daylight_through_a_10_nm_film_percent": 52, "width_of_hyperbolic_range_eV": 0.69, "absorption_of_a_small_sphere_in_water_um2_per_um3": {"400 to 700 nm": 15, "700 to 1350 nm": 6.9}, "mean_interband_ε2_from_800_to_2500_nm": 24}, "structure": {"cell": {"a": 3.294, "c": 8.833}, "sites": [["Ta", "1a", 0, 0, 0], ["Ta", "1b", "1/3", "2/3", 0.2635], ["C", "1c", "2/3", "1/3", 0.1338], ["Se", "1a", 0, 0, 0.4661], ["S", "1b", "1/3", "2/3", 0.8188]], "relaxed_in": "r²SCAN+rVV10", "starting_structure": "a calculated one from the Open Quantum Materials Database"}, "ground_state": {"method": "r²SCAN+rVV10", "program": "dft", "energy_above_hull_meV_per_atom": 6, "magnetic_order": "none"}, "notes_on_the_results": {"notes": ["The free electrons' plasma energy is 3.47 eV (4.2 across c and 0.8 along c). The plasmon is given for light polarised across c, where the crystal conducts best. That polarisation's ε₁ first rises through zero at 2.05 eV, but with an ε₂ of 5.4 that is too damped to count as a plasmon. The lowest zero that is sharp, or has little loss, is the plasmon at 7.39 eV. By axis, the lowest plasmons are: 7.39 eV (a zero at 2.05 eV is too damped) across c and none under 8 eV (a zero at 0.14 eV is too damped) along c.", "Up to 8 eV, the mean ε₂ of the transitions between bands has local peaks of 14 at 3.4 eV and 16 at 4.6 eV. For light polarised across c, the ε₂ of the transitions between bands is already over 1 at 0.3 eV, the lowest energy that is looked at, so no onset is given. A clear window, in which it stays under 1 just above the plasmon, is looked for only where the plasmon lies under 5 eV.", "At 633 nm, by axis, ε is −0.92 + 5.5i across c and 18 + 3.8i along c. Depending on the polarisation, it reflects 37% across c and 39% along c, a contrast of 3 points by the unrounded values.", "Between 0.5 and 5 eV, a small sphere of it in water absorbs with its most prominent peak at 1.84 eV, where its cross-section for each volume is 23 μm² per μm³ and ε is −2.7 + 5.6i for the polarisation that absorbs most. By 5 eV that cross-section has risen further, to 49. The sphere's plasmon needs ε₁ near −3.5 and a small ε₂.", "From 0.94 eV to 1.63 eV the crystal is hyperbolic: ε₁ is negative for one polarisation and positive for another, and in both larger in size than ε₂. The loss matters least at 1.28 eV, where ε is −19 + 12i across c and 15 + 2.6i along c. Its lower end is set by the negative ε₁, and just beyond it ε is −40 + 40i across c. Its upper end is set by the negative ε₁, and just beyond it ε is −6.6 + 6.7i across c."]}, "run_times": {"this_property": ["r²SCAN+rVV10 single point with independent-particle optics (5 atoms, 845 k-points, 36 empty bands, k·p interpolation between the k-points): 31 min on 4 vCPUs (AMD EPYC)."]}}